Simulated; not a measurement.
{"formula": "Rh2NbSn", "space_group": "I4/mmm", "property": "electric field gradients and quadrupole couplings", "method": {"name": "r²SCAN", "program": "dft", "known_error": "In our tests on 74 crystals, none a known magnet or with a U, 83 quadrupole couplings lay typically 10% from the measured ones, but small ones can be far off, and in four salts with nearly degenerate d orbitals Fe's Mössbauer splittings were mostly 1.6 to 3 times too large."}, "notes": ["The gradients are for atoms at rest. Vzz is the tensor's principal value of largest size. A coupling is the size of eQVzz/h, for the isotope's tabulated quadrupole moment Q (Stone, IAEA, INDC(NDS)-0833, 2021).", "Spin–orbit coupling is left out, which can move the gradients at and beside Sn. In our tests it moved some heavy elements' by next to nothing, and Bi's in Bi₂Se₃ by over half.", "The gradients are those of the magnetic state, whose order, uneven filling of the orbitals or slight distortion can give a site a gradient or an asymmetry that the structure's symmetry forbids. Where it makes a site's atoms differ, the largest is given. An NQR line leaves out the hyperfine field of that order, which would split it."], "caution": "Some of these results are doubtful; see the notes after them.", "structure": {"cell": {"a": 4.111, "c": 7.633}, "sites": [["Rh", "4d", 0, 0.5, 0.25], ["Nb", "2a", 0, 0, 0], ["Sn", "2b", 0, 0, 0.5]], "relaxed_in": "r²SCAN", "starting_structure": "a calculated one, made by putting other elements into a structure from the Materials Project or the Crystallography Open Database and relaxing it with the learned potential PET-OMat"}, "values": {"sites": {"Rh": {"Vzz_1e21_V_per_m2": -0.58, "asymmetry": 0.0}, "Nb": {"Vzz_1e21_V_per_m2": 2.85, "asymmetry": 0.0, "Vzz_axis": "along c", "isotope": "93Nb", "quadrupole_coupling_size_MHz": 22.1, "highest_NQR_line_MHz": 3.68}, "Sn": {"Vzz_1e21_V_per_m2": 9.77, "asymmetry": 0.0}}}, "ground_state": {"method": "r²SCAN", "program": "dft", "energy_above_hull_meV_per_atom": 65, "magnetic_order": "ferromagnetic", "kind_of_order_is_decided_in_this_method": false}, "notes_on_the_results": {"notes": ["By Löwdin's projections, Nb's d orbitals hold 4.20 electrons, and dxy + dx²−y² − (dxz + dyz)/2 − dz² is +0.33, with z along the axis of Vzz. These counts move charge from anions to cations, so they compare only between sites with like neighbours, and to about 0.03 electron. A positive imbalance makes Vzz more positive, but uneven p orbitals, which aren't counted, often outweigh it.", "At Rh and Sn, a coarser mesh of k-points may change the gradient by up to a quarter, or by 0.04 × 10²¹ V/m² where it is small.", "The remaining notes are on the crystal's structure and ground state.", "The magnetic order is undecided, since the lowest states are too close to rank with confidence. DFT often gives a metal weak moments that the real one lacks, so this one's may not be real."]}, "run_times": {"this_property": ["r²SCAN single point with electric field gradients, 2 runs (4 atoms, spin-polarised): 31 s (6,400 k-points) and 97 s (16,000 k-points) on 16 vCPUs (AMD EPYC).", "r²SCAN single point (4 atoms, 3,456 k-points, spin-polarised): 68 s on 4 vCPUs (AMD EPYC).", "Together these used 39 vCPU-minutes."]}}